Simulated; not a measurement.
{"formula": "InSiSe3", "space_group": "P-31m", "property": "point defect", "of": {"defect": "Br on Se's site"}, "method": {"name": "DD-RSH-CAM supercell at one k-point, with the atoms held where r²SCAN+rVV10 left them after a search in PBEsol, and corrected for its size", "program": "VASP 6.6.1, with our DFT code for the band gap and the permittivities, and pydefect 0.10.1 for the correction", "known_error": "Seventeen donors' levels were 0.19 eV from measured ones on average, but the six deeper than 0.1 eV were 0.4 off and the worst 1.7."}, "notes": ["Charges from +1 to −1 were calculated, in a supercell of 60 atoms whose images lie 11.3 Å apart. There, at one mean-value k-point, away from Γ, VASP relaxed ten defect structures with PBEsol, and then, with r²SCAN+rVV10, the best at each charge that the defect held. A relaxation stops, often at its first step in the second functional, once it is predicted to gain under 4 meV more in the first or 8 meV in the second, and that gain is counted. One that runs out of steps may have up to 50 meV left. The size correction (after Kumagai and Oba) uses a static permittivity of 6.4 to 16.7 by axis.", "VASP then ran DD-RSH-CAM on four of the defect's structures and on the perfect cell, with the atoms held. Those are the states that were stable in r²SCAN or might become so, and the hybrid hasn't tested any other charge. The valence-band top is the perfect cell's highest level, moved by r²SCAN's step from its k-point to the true top, and the gap of 1.9 eV is DD-RSH-CAM's by our DFT code. DD-RSH-CAM's share of exact exchange falls from 100% at short range to 13% at long range, which is the inverse of the crystal's electronic permittivity, and is half way between at 0.4 Å.", "Only the nearest neighbours are listed, so longer bonds may be left out.", "A shallow level's depth isn't the hybrid's own, since the model takes its mass and permittivity from the study in r²SCAN.", "The remaining notes are on the crystal's structure and ground state.", "The gap in r²SCAN+rVV10 is typically 20 to 30% too narrow, by our tests."], "values": {"host_band_gap_eV": 1.91, "stable_charges": [1, 0], "further_charges_may_be_stable": true, "transition_levels": [{"charges": "+1/0", "above_valence_band_eV": 1.89, "below_conduction_band_eV": 0.01, "kind": "shallow donor"}]}, "structure": {"cell": {"a": 6.519, "c": 6.788}, "sites": [["In", "2c", "1/3", "2/3", 0], ["Si", "2e", 0, 0, 0.1677], ["Se", "6k", 0.3362, 0, 0.2608]], "relaxed_in": "r²SCAN+rVV10", "starting_structure": "a calculated one, made by putting other elements into a structure from the Materials Project or the Crystallography Open Database and relaxing it with the learned potential PET-OMat"}, "ground_state": {"method": "r²SCAN+rVV10", "program": "our DFT code", "energy_above_hull_meV_per_atom": 0, "magnetic_order": "none"}, "notes_on_the_results": {"notes": ["As the Fermi level rises through the gap, the defect's charge goes from +1 to 0. (+1/0) is shallow: no deeper state of its electron was found, and a hydrogen-like model with a calculated band mass of 0.16 free-electron masses binds it by roughly 0.015 eV. No negative state was found to be stable in the gap (but no starting structure put a second electron into the first one's distortion).", "Counting from the valence-band top, the study from r²SCAN+rVV10's energies, in HSE06's gap of 1.6 eV, has (+1/0) at 1.58 eV. That puts (+1/0) 0.05 eV below HSE06's conduction-band bottom. That study's energy at a charge of 0 isn't plain r²SCAN's, whose self-interaction tends to spread a carrier. The trapped electron's energy is taken from its orbital, as calculated in the same structure without that carrier. Not all of that study's levels are settled.", "At a charge of +1, it has 1 Si at 2.29 Å, where Se had 1 Si at 2.28 Å.", "At a charge of −1 the extra electrons spread widely from each of the search's usual starting structures that settled in PBEsol, whose conduction band lies too low. So four distorted starting structures were relaxed again at a k-point where that band lies 0.39 eV higher. The lowest structure that kept those electrons localised was relaxed in r²SCAN+rVV10 at the usual k-point, and kept them there too."]}, "run_times": {"this_property": ["Our DFT code, r²SCAN DFPT permittivity and Born charges with their ground state (10 atoms, 4×4×4 k-mesh, 6×6×6 k-mesh for the density and further k-points of its own for the field's response): 51 s on 16 vCPUs (AMD EPYC).", "Our DFT code, RPA@r²SCAN dielectric matrix at one q-point with its ground state (10 atoms, 3 k-points, 1,042 empty bands, 150 eV screening cutoff): 19 s on 16 vCPUs (AMD EPYC).", "Our DFT code, DD-RSH-CAM single point (10 atoms, 4×4×4 k-mesh): 39 s on 16 vCPUs (AMD EPYC).", "Our DFT code, DD-RSH-CAM's screened stand-in single point with band energies (10 atoms, 4×4×4 k-mesh, bands at 3 k-points): 86 s on 16 vCPUs (AMD EPYC).", "Our DFT code, r²SCAN single point, 2 runs (10 atoms): 7 s (4×4×4 k-mesh) and 15 s (192 k-points) on 4 vCPUs (Intel Xeon).", "Our DFT code, r²SCAN single point with band energies, 4 runs (10 atoms): from 7 s (4×4×4 k-mesh, bands at 15 k-points) to 13 s (4×4×4 k-mesh, bands at 55 k-points) on 4 vCPUs, summing to 40 s.", "Our DFT code, HSE06 single point with band energies (10 atoms, 4×4×4 k-mesh, bands at 3 k-points): 64 s on 16 vCPUs (AMD EPYC).", "Our DFT code, r²SCAN DFPT Γ-point phonons, permittivity and Born charges with their ground state (10 atoms, 4×4×4 k-mesh, 6×6×6 k-mesh for the density and further k-points of its own for the field's response): 80 s on 16 vCPUs (AMD EPYC).", "pydefect, finite-size charge corrections, 24 runs: 2 to 4 s each on 4 vCPUs (AMD EPYC), summing to 79 s.", "Its runs, timed or not, include those on the perfect crystal, and the semilocal search for the defect's structures."]}}